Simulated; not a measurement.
{"series": "Sc(acac)3* → Sc(acac)2* + acac* (acac is acetylacetonate, C5H7O2), on the clean faces of conductors", "what_changes": "the face", "about": "These values are gathered from the members' own records, and the series may have further members that aren't given here. A pair of members is compared in the methods that have both. The methods disagree on it if two put it in opposite orders, each by more than any stated margin, and it's otherwise too close to tell if one is within that margin. Signs are counted likewise. A percentage is null where the mean size is within the margin. Agreement between methods doesn't show that they're right.", "quantities": [{"quantity": "the reaction's energy, in eV", "methods_and_checks": ["Plane-wave PAW DFT. rev-vdW-DF2 made the structures and vibrations, from starts that learned potentials proposed, and r²SCAN+rVV10, optB88-vdW and RPBE are single points on those structures. optB88-vdW is close kin to rev-vdW-DF2, so their agreement shows little, and RPBE has no dispersion, so it binds large fragments too weakly. A star marks what is adsorbed. Each fragment is alone in its cell on a clean face, where a film that grows is crowded and rough. Energies are electronic, with no zero-point energy unless they say so. Against 9 binding energies of H, O and small molecules on Ru, Rh and Ir, derived from measurements, the mean absolute error was 0.33 eV (29% of the mean size) in rev-vdW-DF2, 0.49 (43%) in r²SCAN+rVV10, 0.33 (29%) in optB88-vdW and 0.29 (25%) in RPBE. In rev-vdW-DF2, all of them were too strong. RPBE's error is mostly that of NH₃ and two alkanes, which it binds too weakly or not at all. In rev-vdW-DF2, 7 differences between them of over 0.2 eV (0.61 on average) were 25% off, and 100% had the right sign. So rev-vdW-DF2 missed our pass mark (0.2 eV and 25%, with differences under 50% off and 85% right in sign). Trends between faces are barely tested. No measured case had a halogen, a precursor or a large ligand, or was on Mo or a compound. In all 26 whole reactions that were checked against tabulated enthalpies (of metal halides, carbonyls and RuO₄), all four methods put the way from the gaseous precursor to the film too far uphill, by a mean 1.6 to 1.9 eV a molecule (47% to 57% of the mean size). Their spread doesn't show this error, and how it's shared among the steps is unknown."], "members": [{"member": "Al₃Sc(111)", "rev-vdW-DF2": 0.02, "r²SCAN+rVV10": 0.1, "optB88-vdW": 0.08, "RPBE": 0.12}, {"member": "ScSi(010)", "rev-vdW-DF2": -0.85, "r²SCAN+rVV10": -0.88, "optB88-vdW": -0.78, "RPBE": -0.73}], "agreement": {"margin": 0.05, "all methods but RPBE": {"on_each_member's_sign": {"agree": 1, "disagree": 0, "too_close_to_tell": 1}, "on_each_pair's_order": {"agree": 1, "disagree": 0}}, "all methods": {"on_each_member's_sign": {"agree": 1, "disagree": 0, "too_close_to_tell": 1}, "on_each_pair's_order": {"agree": 1, "disagree": 0}}, "r²SCAN+rVV10 against rev-vdW-DF2": {"on_each_member's_sign": {"agree": 1, "disagree": 0, "too_close_to_tell": 1}, "on_each_pair's_order": {"agree": 1, "disagree": 0}, "mean_difference": 0.025, "mean_absolute_difference_as_percent_of_the_mean_size": 12.6, "mean_absolute_difference_in_changes_between_members_as_percent_of_their_mean_size": 12.6}, "optB88-vdW against rev-vdW-DF2": {"on_each_member's_sign": {"agree": 1, "disagree": 0, "too_close_to_tell": 1}, "on_each_pair's_order": {"agree": 1, "disagree": 0}, "mean_difference": 0.065, "mean_absolute_difference_as_percent_of_the_mean_size": 14.9, "mean_absolute_difference_in_changes_between_members_as_percent_of_their_mean_size": 1.1}, "RPBE against rev-vdW-DF2": {"on_each_member's_sign": {"agree": 1, "disagree": 0, "too_close_to_tell": 1}, "on_each_pair's_order": {"agree": 1, "disagree": 0}, "mean_difference": 0.11, "mean_absolute_difference_as_percent_of_the_mean_size": 25.3, "mean_absolute_difference_in_changes_between_members_as_percent_of_their_mean_size": 2.3}}}, {"quantity": "the barrier, as the rise from the reactants to the highest of them, the top and the products, in eV", "methods_and_checks": ["Plane-wave PAW DFT. rev-vdW-DF2 made the structures and vibrations, from starts that learned potentials proposed, and r²SCAN+rVV10, optB88-vdW and RPBE are single points on those structures. optB88-vdW is close kin to rev-vdW-DF2, so their agreement shows little, and RPBE has no dispersion, so it binds large fragments too weakly. A star marks what is adsorbed. Each fragment is alone in its cell on a clean face, where a film that grows is crowded and rough. Energies are electronic, with no zero-point energy unless they say so. Against 15 barriers of small molecules on Ru, Rh, Ir and NiAl, derived from measurements (three are those of functionals that match molecular beams, one of them RPBE), the mean absolute error was 0.41 eV (46% of the mean size) in rev-vdW-DF2, 0.50 (55%) in r²SCAN+rVV10, 0.35 (39%) in optB88-vdW and 0.16 (18%) in RPBE. On average rev-vdW-DF2 put the 7 from the gas 0.56 eV (77%) too low, the 5 splittings on the surface 0.29 eV (31%) too low and the 3 recombinations 0.28 eV (22%) too high. In rev-vdW-DF2, 29 differences between them of over 0.2 eV (0.87 on average) were 58% off, and 86% had the right sign. So rev-vdW-DF2 missed our pass mark (0.2 eV and 25%, with differences under 50% off and 85% right in sign). RPBE met it. Trends between faces are barely tested. No measured case had a halogen, a precursor or a large ligand, or was on Mo or a silicide. In all 26 whole reactions that were checked against tabulated enthalpies (of metal halides, carbonyls and RuO₄), all four methods put the way from the gaseous precursor to the film too far uphill, by a mean 1.6 to 1.9 eV a molecule (47% to 57% of the mean size). Their spread doesn't show this error, and how it's shared among the steps is unknown."], "members": [{"member": "Al₃Sc(111)", "rev-vdW-DF2": 0.54, "r²SCAN+rVV10": 0.72, "optB88-vdW": 0.58, "RPBE": 0.24}, {"member": "ScSi(010)", "rev-vdW-DF2": 0.88, "r²SCAN+rVV10": 1.04, "optB88-vdW": 0.9, "RPBE": 0.71}], "agreement": {"margin": 0.05, "all methods but RPBE": {"on_each_member's_sign": {"agree": 2, "disagree": 0}, "on_each_pair's_order": {"agree": 1, "disagree": 0}}, "all methods": {"on_each_member's_sign": {"agree": 2, "disagree": 0}, "on_each_pair's_order": {"agree": 1, "disagree": 0}}, "r²SCAN+rVV10 against rev-vdW-DF2": {"on_each_member's_sign": {"agree": 2, "disagree": 0}, "on_each_pair's_order": {"agree": 1, "disagree": 0}, "mean_difference": 0.17, "mean_absolute_difference_as_percent_of_the_mean_size": 23.9, "mean_absolute_difference_in_changes_between_members_as_percent_of_their_mean_size": 5.9}, "optB88-vdW against rev-vdW-DF2": {"on_each_member's_sign": {"agree": 2, "disagree": 0}, "on_each_pair's_order": {"agree": 1, "disagree": 0}, "mean_difference": 0.03, "mean_absolute_difference_as_percent_of_the_mean_size": 4.2, "mean_absolute_difference_in_changes_between_members_as_percent_of_their_mean_size": 5.9}, "RPBE against rev-vdW-DF2": {"on_each_member's_sign": {"agree": 2, "disagree": 0}, "on_each_pair's_order": {"agree": 1, "disagree": 0}, "mean_difference": -0.235, "mean_absolute_difference_as_percent_of_the_mean_size": 33.1, "mean_absolute_difference_in_changes_between_members_as_percent_of_their_mean_size": 38.2}}}]}